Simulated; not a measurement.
{"formula": "UFe2Ge2", "space_group": "I4/mmm", "property": "phonon spectrum", "method": {"name": "harmonic phonons by finite displacements in r²SCAN", "program": "The DFT code for the forces and phonopy 4.13 for the interpolation, with our own scripts for the force constants and sums", "known_error": "In our tests on crystals that r²SCAN makes magnetic metals, the highest optical frequency at Γ, without any longitudinal shift, was typically 4% from the measured one and at worst 19% (12 crystals), but it gave a stable ferromagnet (hcp Co) a large imaginary mode in two programs."}, "notes": ["The force constants are from frozen waves at 10 distinct wavevectors, on a superlattice that is at least 11 Å across. The softest waves were calculated again with more k-points.", "The electrons are smeared by 0.15 eV, which weakens any anomaly that comes from the Fermi surface.", "The sums over the modes are given whether or not the crystal survives to each temperature, and leave out anharmonicity, thermal expansion, the electrons' part and the spins' part.", "The forces are those of its calculated ferrimagnetic order at 0 K.", "The k-points can move a metal's low modes far: in our tests a denser mesh raised one by half in one metal, and made a large imaginary one real in another.", "An instability that the Fermi surface causes between the calculated wavevectors could be missed, as could a weak one to a uniform strain.", "The Debye temperature is that of a Debye spectrum with the same mean frequency, and can lie far from the usual one, which rests on the sound waves.", "Wavevectors q are in the reciprocal axes of the conventional cell.", "The vibrations are calculated without spin–orbit coupling, which can shift them with such heavy atoms.", "The remaining notes are on the crystal's structure and ground state.", "A partly filled 5f shell has several states in r²SCAN, and a calculation can end in one that is up to 0.1 eV per atom above the lowest, with another gap and another ranking of the magnetic orders. In our tests, r²SCAN's volumes for metals with moments on uranium ran from 4% too small to 7% too large.", "DFT can miss strong correlation in the 5f bands of uranium, so the real states at the Fermi level may be quite different.", "r²SCAN can give a metal moments that are too large, or that the real one lacks, and can choose the wrong order."], "caution": "Some of these results are doubtful; see the notes after them.", "values": {"has_imaginary_modes": false, "highest_frequency_cm-1": 285, "optical_frequencies_at_gamma_cm-1": [73, 76, 76, 135, 135, 195, 242, 242, 245, 252, 252, 254], "frequencies_at_zone_boundary_cm-1": {"q = (1/2, 1/2, 0)": [27, 63, 64, 96, 120, 128, 140, 176, 189, 197, 201, 243, 255, 262, 285], "q = (0, 0, 1)": [37, 37, 59, 91, 91, 119, 119, 162, 165, 217, 236, 236, 255, 255, 283], "q = (1/2, 0, 1/2)": [48, 52, 80, 88, 105, 109, 142, 148, 151, 222, 238, 245, 246, 249, 278]}, "dispersion_cm-1": {"(ζ, 0, 0)": {"ζ = 0": [0, 0, 0, 73, 76, 76, 135, 135, 195, 242, 242, 245, 252, 252, 254], "ζ = 1/4*": [35, 55, 63, 69, 72, 104, 123, 126, 191, 230, 244, 244, 246, 248, 269], "ζ = 1/2": [37, 81, 84, 87, 105, 108, 124, 149, 151, 225, 240, 243, 247, 248, 278], "ζ = 3/4*": [34, 61, 83, 90, 103, 114, 118, 156, 167, 208, 237, 243, 249, 253, 283], "ζ = 1": [37, 37, 59, 91, 91, 119, 119, 162, 165, 217, 236, 236, 255, 255, 283]}, "(ζ, ζ, 0)": {"ζ = 0": [0, 0, 0, 73, 76, 76, 135, 135, 195, 242, 242, 245, 252, 252, 254], "ζ = 1/8*": [5, 18, 65, 68, 82, 83, 127, 132, 199, 227, 244, 245, 246, 252, 265], "ζ = 1/4": [28, 31, 55, 99, 107, 112, 116, 130, 197, 207, 232, 246, 251, 252, 276], "ζ = 3/8*": [31, 52, 57, 97, 114, 131, 135, 156, 185, 199, 216, 244, 254, 259, 283], "ζ = 1/2": [27, 63, 64, 96, 120, 128, 140, 176, 189, 197, 201, 243, 255, 262, 285]}, "(0, 0, ζ)": {"ζ = 0": [0, 0, 0, 73, 76, 76, 135, 135, 195, 242, 242, 245, 252, 252, 254], "ζ = 1/4*": [14, 14, 30, 78, 78, 82, 133, 133, 198, 231, 241, 241, 252, 252, 265], "ζ = 1/2": [25, 25, 49, 83, 83, 105, 127, 127, 206, 211, 239, 239, 253, 253, 275], "ζ = 3/4*": [34, 34, 57, 89, 89, 121, 121, 134, 189, 214, 237, 237, 254, 254, 281], "ζ = 1": [37, 37, 59, 91, 91, 119, 119, 162, 165, 217, 236, 236, 255, 255, 283]}}, "density_of_states": {"bin_width_cm-1": 20, "percent_of_modes": [0, 5, 6, 8, 9, 9, 11, 4, 4, 4, 6, 6, 20, 3, 4]}, "mean_frequency_cm-1": 159, "mean_frequency_by_element_cm-1": {"U": 86, "Fe": 171, "Ge": 184}, "debye_temperature_of_the_mean_frequency_K": 305, "widest_gap_cm-1": 0, "zero_point_energy_meV_per_atom": 29.6, "vibrational_free_energy_meV_per_atom": {"50 K": 29, "100 K": 24, "200 K": 2, "298 K": -31, "600 K": -174, "1000 K": -423}, "vibrational_entropy_J_per_K_mol_atoms": {"50 K": 5.3, "100 K": 13.8, "200 K": 27.3, "298 K": 36.4, "600 K": 53.3, "1000 K": 65.9}, "isochoric_heat_capacity_J_per_K_mol_atoms": {"50 K": 8.4, "100 K": 16.2, "200 K": 22.0, "298 K": 23.5, "600 K": 24.6, "1000 K": 24.8}, "isochoric_specific_heat_at_298_K_J_per_g_K": 0.237, "mean_on_site_force_constant_N_per_m": {"U": 123, "Fe": 114, "Ge": 171}, "rms_displacement_along_one_axis_at_298_K_Å": null, "rms_displacement_along_one_axis_at_0_K_Å": {"U": 0.033, "Fe": 0.049, "Ge": 0.043}, "rms_displacement_by_axis_at_298_K_Å": null}, "structure": {"cell": {"a": 4.041, "c": 10.395}, "sites": [["U", "2a", 0, 0, 0], ["Fe", "4d", 0, 0.5, 0.25], ["Ge", "4e", 0, 0, 0.3816]], "relaxed_in": "r²SCAN", "starting_structure": "a calculated one from the Materials Project"}, "ground_state": {"method": "r²SCAN", "program": "dft", "energy_above_hull_meV_per_atom": 0, "magnetic_order": "ferrimagnetic"}, "notes_on_the_results": {"notes": ["The zone's boundary is listed only where a wave doubles the cell. The softest mode there has 43% of its kinetic energy on Ge, 41% on Fe and 16% on U. Fe moves furthest.", "The spectrum has no gap wider than 6 cm⁻¹.", "In the interpolation, a few waves near zero frequency give 14% of the atoms' mass-weighted mean square displacement when warm. So the displacements at 298 K are unsettled and may be far off, and those at 0 K and the sums at 50 to 200 K are less sure than the rest.", "The dispersion's lines are in the reciprocal axes of the conventional cell, and run from Γ up to the wave that doubles the primitive cell. A point with * is interpolated, which is least sure for the lowest branches, and can make a real mode imaginary. Here the interpolation may well make the lowest modes too soft.", "The remaining notes are on the crystal's structure and ground state.", "Learned potentials relaxed some other structures of this formula and put them higher, and DFT didn't calculate them, so one may still be lower.", "The ground state's moments on uranium are the spins alone, without the orbital moments that spin–orbit coupling brings. The real moments on uranium, and their order, may be quite different, and in many such metals they vanish."]}, "run_times": {"this_property": ["r²SCAN single point, 2 runs (5 atoms, spin-polarised): 63 s (1,152 k-points) and 2.1 min (2,304 k-points) on 4 vCPUs (Intel Xeon).", "r²SCAN single point, 38 runs (spin-polarised): from 56 s (5 atoms, 1,152 k-points) to 24 min (20 atoms, 288 k-points) on 16 vCPUs, summing to 5.4 h.", "phonopy, phonon spectrum and thermal properties from given force constants (5 atoms): 2 s on 4 vCPUs (Intel Xeon).", "phonopy, phonon density of states from given force constants (5 atoms): 2 s on 4 vCPUs (Intel Xeon).", "phonopy, phonon dispersion from given force constants (5 atoms): 1 s on 4 vCPUs (Intel Xeon).", "Together these used 86 vCPU-hours."]}}